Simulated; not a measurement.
{"film": "amorphous In–Zn oxide (In:Zn = 1:1)", "defect": "an oxygen vacancy", "method": "Plane-wave PAW DFT in VASP 6.6.1, with the potentials In_d, Ga_d_GW, Zn, O and H, at 450 eV, in a periodic amorphous cell of about 72 metal atoms, made self-consistent at the one k-point (¼, ¼, ¼). Each run begins with a rough one in PBEsol, which in a charged cell gives a BRMIX warning, as it starts from neutral atoms. Every run is a single point at a structure that r²SCAN relaxed in our DFT code, in a cell that a learned potential had quenched. A defect's structure is a minimum from a search about one site. It needn't be the lowest there, nor its charge the stable one. The cell has one defect for about 100 O, and a uniform background cancels any charge. Its O are matched to the perfect film's by the least movement, which also names any vacant site, and a distance from the defect is from the nearest of that site and its H. r²SCAN and LAK are meta-GGAs, and HSE06 is a screened hybrid. A shift is a core electron's binding energy, as XPS sees it, less its element's mean in the perfect cell. An initial-state shift has no hole, and is that of the depth of r²SCAN's 1s level, for the metals too. A shift with the hole comes from the cost in total energy of taking an electron from one atom's O 1s, In 3d, Ga 2p or Zn 2p shell and out of the cell, while the valence electrons relax, without spin, and the atoms and the other core electrons are held. That cost less the 1s level's depth is set against its mean over eight O, or two atoms of that metal, drawn at random from the perfect cell, and the difference is added to the initial-state shift. A defect's cell is aligned with the perfect one on the levels of the half of the atoms that lie furthest from the defect. The atoms described are any hydroxyl's O, the nearest metal to any H on metal and, where electrons are trapped, the nearby metal or pair of metals whose spheres gain most s electrons in r²SCAN. Beside an H, those must also match the metals that hold the electrons in our DFT code. If that leaves no O or no metal, the most changed one is added, which is that within 4 Å whose 1s level the defect moves most, up or down. In, Ga and Zn count as bonded to O within 2.65, 2.35 and 2.5 Å, and to H within 2.45, 2.2 and 2.25, and H to O within 1.3.", "film's_making": "The film is modelled by 7 cubic, periodic and stoichiometric cells of 162 atoms, with no surface and no hydrogen of their own. A learned potential cooled each from a melt, at 10 K/ps from 1,900 to 700 K, at no pressure. 5 more of this film's cells were dropped for beginning to crystallise. r²SCAN relaxed the cells to zero pressure, though a cube keeps a shear stress of about 1 GPa, and aged them: it put a vacancy (neutral, and +2) or a proton at each O, or a hydride beside each metal atom, relaxed, undid that and relaxed again, and kept any form that was over 0.04 eV lower with no O–O or metal–metal bond. A wider search can still find lower ones. A sputtered or ALD film isn't made so, and its structure may differ.", "known_errors": "An initial-state shift can have the wrong sign beside a defect: in our first 450 or so defects, r²SCAN's hole added 0.4 to 1.0 eV at a hydroxyl, and took 0.3 to 1.0 eV from a metal with trapped electrons, 0.2 ± 0.1 from a hydride's metal and 0.1 ± 0.2 from an O beside a vacancy. Beside a charged defect that was alone, with no free carriers, the shifts would be roughly 0.2 eV higher for each positive charge and lower for each negative one, which can be 100% of them, and that isn't added. The few drawn atoms leave the zero of the shifts with a hole unsure by about 0.04 eV, or 8% of a shift of 0.5 eV. In five defects' cells, a cutoff of 600 eV or four k-points moved r²SCAN's shifts by at most 0.01 eV, or 2% of their mean size. Between gases, such shifts were within about 5% of those of PySCF with all electrons, though each metal had only two or three gases. No larger cell was tried, and no second code has repeated a film.", "lab_check": "Against hydroxyls' measured O 1s shifts in eight crystalline hydroxides and oxyhydroxides, r²SCAN's were 14% (0.16 eV) off on average, mostly too small, which passes our bar of 25%. LAK's and HSE06's were 12% off. In amorphous InGaZnO₄, ZnGa₂O₄ and ZnAl₂O₄, seven separations of O 1s from a metal's line, less the same in that metal's own oxide, were 92% (0.23 eV) off in r²SCAN, which misses that bar, though the sources themselves scatter by 0.1 to 0.3 eV. The shifts of metal–metal bonds in GaSe and InSe had the right sign and were 33% too small, but are too few for a test. No shift at a vacancy or a hydride was checked.", "series": "XPS shifts: oxygen vacancies in amorphous In–Zn oxide (In:Zn = 1:1)", "cell": {"name": "cell 3, site 139", "atoms_with_no_defect": "In36 Zn36 O90", "side_Å": 12.68, "film's_density_g/cm³": 6.32}, "charge": "+2", "metals_about_the_vacant_site_in_the_perfect_film": "In3Zn2", "atoms_within_4_Å_of_the_defect_or_described_below,_by_their_numbers_in_this_cell,_xyz_in_Å": "the vacant site: 0.00 0.00 0.00; O 151: 1.38 0.09 0.72; In 23: 1.02 0.80 -1.58; O 155: -0.43 2.01 -0.84; In 17: 0.01 0.78 2.28; Zn 48: -2.05 1.47 0.04; O 114: -0.98 -0.97 2.14; Zn 61: 1.76 -1.74 1.04; In 24: -1.80 -1.98 0.51; O 149: -2.78 -0.27 -0.38; O 144: 0.14 -2.90 0.66; O 123: -0.83 -0.27 -2.91; O 126: -1.99 1.73 2.02; Zn 37: 3.11 0.97 0.98; O 135: 2.82 1.73 -0.88; Zn 60: 0.24 3.42 0.22; O 140: 0.62 2.79 2.08; O 72: 2.11 -0.50 -2.84; In 22: -2.90 -0.99 -2.27; O 73: 2.87 -2.54 -0.41; O 74: -2.26 -2.98 -1.31", "atoms": [{"line": "O 1s of atom 151", "is": "the most changed O within 4 Å", "neighbours_(and_how_many_O_each_metal_has)": "Zn at 1.90 Å (4 O), Zn at 1.96 Å (4 O), In at 2.18 Å (5 O), In at 2.44 Å (6 O)", "from_the_defect_Å": 1.56, "in_the_perfect_film": "Zn at 1.93 Å (4 O), Zn at 1.96 Å (4 O), Zn at 2.01 Å (4 O), In at 2.22 Å (6 O)", "moved_from_there_Å": 1.41, "initial-state_shift_in_r²SCAN_eV": 0.25, "of_which_the_change_from_the_perfect_film_eV": 0.46, "shift_with_the_hole_eV": {"r²SCAN": 0.18, "LAK": 0.2, "HSE06": 0.19}}, {"line": "In 3d of atom 23", "is": "the most changed metal within 4 Å", "neighbours": "O at 2.03, 2.11, 2.15, 2.27, 2.44 and 2.52 Å; nearest metal Zn at 3.27 Å", "from_the_defect_Å": 2.04, "in_the_perfect_film": "O at 2.11, 2.11, 2.19, 2.19, 2.20 and 2.46 Å; nearest metal Zn at 3.05 Å", "moved_from_there_Å": 0.25, "initial-state_shift_in_r²SCAN_eV": 0.26, "of_which_the_change_from_the_perfect_film_eV": 0.39, "shift_with_the_hole_eV": {"r²SCAN": 0.28, "LAK": 0.27, "HSE06": 0.29}}], "other_atoms_within_4_Å": {"columns": "the atom (and its neighbours), its distance from the defect in Å, its initial-state shift in r²SCAN, and the change in that from the perfect film, in eV", "rows": ["O 155 (InZn2) 2.22 -0.09 0.25", "In 17 (5 O, was 6 O) 2.41 -0.21 0.06", "Zn 48 (4 O, was 5 O) 2.53 -0.33 -0.17", "O 114 (In2Zn, was In3Zn) 2.55 -0.81 -0.14", "Zn 61 (4 O) 2.69 0.15 0.19", "In 24 (5 O, was 6 O) 2.73 -0.28 -0.23", "O 149 (In2Zn) 2.82 0.10 -0.20", "O 144 (In3Zn) 2.97 -0.12 0.12", "O 123 (In4) 3.04 0.39 -0.01", "O 126 (In3Zn) 3.32 -0.06 -0.13", "Zn 37 (4 O) 3.40 0.18 0.23", "O 135 (In3Zn) 3.43 0.36 -0.13", "Zn 60 (4 O) 3.44 -0.17 -0.08", "O 140 (In2Zn2) 3.54 -0.01 0.00", "O 72 (In3Zn) 3.57 0.39 0.16", "In 22 (5 O) 3.82 0.44 -0.04", "O 73 (In2Zn2) 3.85 0.10 0.01", "O 74 (In3Zn) 3.96 -0.22 0.01"]}, "initial-state_shifts_in_r²SCAN_of_the_cell's_89_O": {"mean_change_from_the_perfect_film_of_the_12_within_4_Å_eV": 0.03, "greatest_eV": {"here": 0.75, "at_the_same_sites_in_the_perfect_film": 0.83}, "number_over_+0.8_eV": {"here": 0, "at_the_same_sites_in_the_perfect_film": 1}}, "rough_addition_to_the_shifts_beside_the_defect_if_it_were_alone,_with_no_background_or_free_carriers,_as_a_point_charge_in_the_film's_calculated_static_permittivity_eV": 0.36, "mean_seconds_for_one_hole_on_16_vCPUs,_with_the_last_two_starting_from_r²SCAN's_orbitals": {"the start in PBEsol": 242, "r²SCAN": 524, "LAK": 562, "HSE06": 2378}, "run_times": ["r²SCAN ground state, with core levels and field gradients, in VASP, 2 runs (161 to 162 atoms): 647 to 806 s each on 16 vCPUs (AMD EPYC, Intel Xeon).", "single points with a core hole in r²SCAN, then LAK, then HSE06, in VASP, 2 runs (161 atoms): 3,553 to 3,864 s each on 16 vCPUs (AMD EPYC, Intel Xeon).", "LAK ground state, with core levels and field gradients, in VASP (161 atoms): 970 s on 16 vCPUs (Intel Xeon).", "HSE06 ground state, with core levels and field gradients, in VASP (161 atoms): 2,744 s on 16 vCPUs (Intel Xeon)."]}